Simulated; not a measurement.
{"fragment": "F", "formula": "F", "covered_by": "F*, 18 in the cell, or 14.5 a nm²", "face": "tetragonal MoSi₂(112)", "about": "Part of a network of reactions for the thermal atomic layer deposition of MoSi2 on itself. The slab was cut from the crystal at rev-vdW-DF2's lattice (a = 3.215, c = 7.867 Å), and is 8.3 Å thick, with its lowest 57% of atoms held and Si outermost. In rev-vdW-DF2 it had the lowest surface energy of 19 endings of 9 low-index faces that aren't polar, each in its smallest cell, at chemical potentials midway between those of the film's equilibria with its two neighbouring solids. In rev-vdW-DF2's tests of this slab with Cl, CO and an adatom, a finer k-mesh than the energies' moved an energy of adsorption by up to 0.02 eV (1.8%), a wider cell (where the site was the same) by 0.03 eV (2.3%), and more held layers by 0.09 eV (7.4%), where the percentages are of those energies' mean size. Its outer atoms shift off their symmetric places, in patterns that lie within 0.02 eV a cell of one another. The film is taken to be this form of the crystal, though it may grow in another, or be amorphous.", "method": "Plane-wave PAW DFT in our DFT code. rev-vdW-DF2 made the structures and vibrations, from starts that learned potentials proposed, and r²SCAN+rVV10, optB88-vdW and RPBE are single points on those structures. optB88-vdW is close kin to rev-vdW-DF2, so their agreement shows little. RPBE has no dispersion, so it binds large fragments too weakly, to the slab and to each other. A star marks what is adsorbed. Energies are electronic, with no zero-point energy unless they say so. PET-MAD ran with D3 dispersion. The slab is Mo24Si60, with its lowest 48 atoms held, in a cell of 1.24 nm² by 25 Å, with a dipole correction. Its k-mesh is 2×2 shifted for structures and 3×3 for energies, which are extrapolated from a Gaussian smearing of 0.2 eV. Each energy had a search for lower electronic states. rev-vdW-DF2's also tested for a magnet, and the other methods have spin only where it found one. In a bond or a structure the slab's atoms are marked (s) and the layer's (l), and z is from the slab's highest atom under the layer alone. Atoms count as bonded within 1.22 times the sum of their covalent radii plus 0.1 Å, and hollows of different stacking aren't told apart. Wavenumbers are with the slab held still, so by the reduced mass the stretch of a bond to one of its atoms is too low, by up to about half where that atom is much the lighter. The layer is held still too, so the stretch of a heavy atom's bond to one of its light atoms can be several times too low. The layer's copies are spectators, and whatever the equation names is added to them. Every structure has that same count, which stay whole on the slab but are arranged anew, and its energy is taken against the layer alone, as its own search arranged it, which needn't be the lowest way. What is added can squeeze the spectators into the rest of a small cell, which can cost more than on a wide face at this coverage. Only a metal atom that is added, bare or in a complex, may bond to spectators, and not if one of its ligands is their like. Any other bond to one counts as another species, and so as another step. Whether such a layer would form, or last at a process's temperature, isn't tested here.", "the_layer_alone_in_rev-vdW-DF2": {"copies_by_their_bonds": {"F to 1 Si": 13, "F to 1 Mo and 1 Si": 3, "F to 2 Si": 2}, "it_rebuilds_the_face": "It moves atoms of the slab by up to about 1.5 Å."}, "known_errors": ["Against 9 binding energies of H, O and small molecules on Ru, Rh and Ir, derived from measurements, the mean absolute error was 0.33 eV (29% of the mean size) in rev-vdW-DF2, 0.49 (43%) in r²SCAN+rVV10, 0.33 (29%) in optB88-vdW and 0.29 (25%) in RPBE. In rev-vdW-DF2, all of them were too strong. RPBE's error is mostly that of NH₃ and two alkanes, which it binds too weakly or not at all. In rev-vdW-DF2, 7 differences between them of over 0.2 eV (0.61 on average) were 25% off, and 100% had the right sign. So rev-vdW-DF2 missed our pass mark (0.2 eV and 25%, with differences under 50% off and 85% right in sign). Trends between faces are barely tested. No measured case had a halogen, a precursor or a large ligand, or was on Mo or a compound.", "That check is of clean faces. Among spectators only two values were checked, water's binding among O on Ru and CO's barrier to burning among O on Rh (with 0.44 of a layer, against the measured 0.5), and the mean absolute error was 0.18 eV (20% of the mean size) in rev-vdW-DF2, 0.33 (37%) in r²SCAN+rVV10, 0.18 (21%) in optB88-vdW and 0.27 (30%) in RPBE. These are too few for a pass.", "A lower arrangement may exist. A fragment that is no step's reactant has seldom had such a start.", "Of 161 random states and tops on covered faces, a search twice as long from another seed found one lower by over 0.1 eV for 29 (18%), by 1.12 eV at most, and only a higher one for 25. It found one for 1 of the 2 that had none.", "In 14 random cases with no spin in the narrower cells, VASP's r²SCAN+rVV10 gave the saddles' heights over their two ends within 0.008 eV of this program's on average (1.0% of their mean size), and 0.04 eV at worst."], "search": "The learned potential PET-MAD relaxed 56 starts, and then 32 changes to the lowest. Some were set aside, as one of the slab's atoms left its site (29 starts). Another learned potential relaxed the lowest again. DFT relaxed 4 of the proposed structures.", "reaction": "F(g) → F*", "its_energy_eV": {"covered": {"rev-vdW-DF2": -4.92, "r²SCAN+rVV10": -5.05, "optB88-vdW": -4.96, "RPBE": -4.2, "range": "0.85 eV, 18% of their mean size (0.13 eV without RPBE)", "signs": "agree"}, "clean": {"rev-vdW-DF2": -5.61, "r²SCAN+rVV10": -5.55, "optB88-vdW": -5.6, "RPBE": -5.22}}, "rise_from_the_clean_face_eV": {"rev-vdW-DF2": 0.69, "r²SCAN+rVV10": 0.5, "optB88-vdW": 0.63, "RPBE": 1.02, "range": "0.52 eV, 73% of their mean size (0.19 eV without RPBE)", "signs": "agree"}, "in_rev-vdW-DF2": {"bonded": "F to 2 Si", "bonded_on_the_clean_face": "F to 1 Si", "bonds_to_the_slab_Å": {"F1–Si(s)": [1.8, 1.88]}, "bader_charge_e": -0.89, "work_function_eV": {"the_layer_alone": 6.87, "with_it": 6.7}, "wavenumbers_cm-1": "191 299 432", "to_the_nearest_spectators_Å": ["F1–F(l) 2.50", "F1–F(l) 2.52", "F1–F(l) 2.58"], "structure_Å": "F1 0.00 0.00 0.28; Si(s) -0.35 -0.94 -1.30; Si(s) -1.34 1.18 0.02; F(l) -1.89 1.09 1.50; F(l) -0.33 2.48 0.00; F(l) 1.96 1.59 0.83"}, "notes_on_the_results": {"doubts": ["F*, with the layer, moves an atom of the slab by about 1.78 Å, so it doesn't simply lie on the face as that was cut."]}, "run_times": ["a search for a fragment's layers with the learned potential PET-MAD (113 atoms): 2,383 s on 16 vCPUs (AMD EPYC).", "anneals by molecular dynamics, and relaxations with a learned potential, and not DFT (102 atoms): 85 s on one shared H100.", "relaxations with a learned potential, and not DFT, 2 runs (102 to 103 atoms): 2 to 3 s each on one shared H100.", "rev-vdW-DF2 relaxation of a slab in our DFT code, 9 runs (102 to 103 atoms): 74 to 234 s each on 16 vCPUs (AMD EPYC, Intel Xeon).", "rev-vdW-DF2 single point on a slab in our DFT code, with a search for lower electronic states, 4 runs (102 to 103 atoms): 19 to 303 s each on 16 vCPUs (AMD EPYC).", "a search for a fragment's poses with the learned potential PET-MAD (85 atoms): 51 s on 16 vCPUs (AMD EPYC).", "a search for a fragment's poses among spectators with the learned potential PET-MAD (103 atoms): 511 s on 16 vCPUs (Intel Xeon).", "r²SCAN+rVV10 single point on a slab in our DFT code, with a search for lower electronic states, 2 runs (102 to 103 atoms): 113 to 132 s each on 16 vCPUs (AMD EPYC).", "optB88-vdW single point on a slab in our DFT code, with a search for lower electronic states, 2 runs (102 to 103 atoms): 37 to 47 s each on 16 vCPUs (AMD EPYC).", "RPBE single point on a slab in our DFT code, with a search for lower electronic states, 2 runs (102 to 103 atoms): 23 to 84 s each on 16 vCPUs (AMD EPYC, Intel Xeon).", "rev-vdW-DF2 force constants of an adsorbate by finite differences in our DFT code (103 atoms): 156 s on 16 vCPUs (Intel Xeon)."]}